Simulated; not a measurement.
{"formula": "BaSr5O6", "space_group": "C2/m", "property": "lattice thermal conductivity", "of": {"temperature_K": 300}, "method": {"name": "the phonons' Boltzmann equation with three-phonon, four-phonon and isotope scattering, and wave-like tunnelling between branches, on forces from r²SCAN", "program": "The DFT code, phono3py 4.13 and FourPhonon 1.3, with our own scripts for the force constants", "known_error": "In our test of r²SCAN near 300 K on 44 crystals that are bonded in three dimensions, it lay typically 13% above single crystals' measured values and 50% above polycrystals', and one in ten was off by a factor of 2."}, "notes": ["Ba and Sr are ordered here on sites with like surroundings, over which a real sample may mix them at random. The conductivity is the ordered model's. Scattering by disorder is left out, so the disordered alloy's may be several times lower, above all where it mixes unlike masses.", "The conductivity is a mean over directions, for the perfect lattice as it is at 0 K, whether or not that survives to this temperature.", "The force constants were fitted to the forces in 118 randomly displaced supercells, with Born charges found by perturbation theory with r²SCAN.", "The strongest bonds set the cubic forces' share, which says little of a loosely held atom.", "The carriers' medians are weighted by the heat that each mode carries, and that of the free path needn't be the product of the other two. These medians follow whichever modes still carry the heat, so more scattering can raise them.", "Branches are counted from the lowest at each wavevector.", "The phonons' mesh has 810 wavevectors, and a listed mode's share of the heat is that of all its equivalent wavevectors together. The modes nearest Γ also stand for the longer waves that the mesh misses, so their shares, and those of the lowest frequencies, depend on the mesh.", "Tunnelling between branches is in the conductivity, and is left out of the shares of the heat and of the medians.", "The grains' walls are taken to scatter every phonon. The values by axis within one grain have the bulk crystal's tunnelling.", "This cell is nearly made up of copies of a smaller one, whose branches it folds together, so tunnelling's share isn't settled. In our test, on structures that a learned potential relaxed and with its forces, practically pure MgO, Si and AlN in cells of 16 to 64 atoms got 11 to 25% less conductivity than in their own cells, and up to 22% of it counted as tunnelling, against under 1%.", "An element's sites are numbered in the order in which the structure lists them.", "Wavevectors q are in the reciprocal axes of the conventional cell.", "The remaining notes are on the crystal's structure and ground state.", "The gap in r²SCAN is typically 20 to 30% too narrow, by our tests."], "values": {"conductivity_W_per_m_K": 4.8, "conductivity_by_axis_W_per_m_K": {"a": 4.9, "b": 4.7, "c": 4.9}, "principal_conductivities_W_per_m_K": [4.7, 4.8, 5.0], "isotopically_pure_conductivity_W_per_m_K": 4.8, "conductivity_in_100_nm_grains_W_per_m_K": 2.9, "conductivity_by_axis_within_one_100_nm_grain_W_per_m_K": {"a": 3.0, "b": 2.7, "c": 3.0}, "frequency_below_which_heat_is_carried_in_100_nm_grains_cm-1": {"50%": 70, "90%": 191}, "percent_of_heat_by_the_lowest_three_branches_in_100_nm_grains": 65, "lattice_thermal_diffusivity_mm2_per_s": 2.3, "isochoric_heat_capacity_MJ_per_m3_K": 2.1, "heat_carriers": {"median_free_path_nm": 56, "median_speed_km_per_s": 3.0, "median_lifetime_ps": 16, "percent_of_heat_capacity_that_carries_half_the_heat": 0.39}, "frequency_below_which_heat_is_carried_cm-1": {"50%": 47, "90%": 148}, "percent_of_heat_by_frequency_cm-1": {"0 to 25": 14, "25 to 50": 38, "50 to 75": 24, "75 to 100": 5, "100 to 125": 4, "125 to 150": 5, "150 to 175": 3, "175 to 200": 2, "200 to 225": 1, "over 225": 5}, "percent_of_heat_by_branch": {"1": 33, "2": 21, "3": 25, "4": 1, "5": 1, "6": 1, "7 to 36": 18}, "modes_that_carry_the_most_heat": [{"branch": 1, "at": "q = (0, 1/5, 0)", "equivalent_wavevectors": 2, "frequency_cm-1": 19, "speed_km_per_s": 3.1, "lifetime_ps": 280, "percent_of_heat": 5.4}, {"branch": 3, "at": "q = (0, 0, 1/9)", "equivalent_wavevectors": 2, "frequency_cm-1": 34, "speed_km_per_s": 5.4, "lifetime_ps": 75, "percent_of_heat": 4.3}, {"branch": 3, "at": "q = (1/9, 0, 0)", "equivalent_wavevectors": 2, "frequency_cm-1": 33, "speed_km_per_s": 5.4, "lifetime_ps": 69, "percent_of_heat": 3.9}, {"branch": 2, "at": "q = (1/9, 0, −1/9)", "equivalent_wavevectors": 2, "frequency_cm-1": 22, "speed_km_per_s": 3.0, "lifetime_ps": 190, "percent_of_heat": 3.4}, {"branch": 1, "at": "q = (1/9, 0, −1/9)", "equivalent_wavevectors": 2, "frequency_cm-1": 22, "speed_km_per_s": 3.0, "lifetime_ps": 180, "percent_of_heat": 3.3}, {"branch": 1, "at": "q = (1/9, 1/5, 0)", "equivalent_wavevectors": 4, "frequency_cm-1": 26, "speed_km_per_s": 3.0, "lifetime_ps": 110, "percent_of_heat": 3.3}, {"branch": 1, "at": "q = (0, 1/5, 1/9)", "equivalent_wavevectors": 4, "frequency_cm-1": 26, "speed_km_per_s": 3.0, "lifetime_ps": 100, "percent_of_heat": 3.1}, {"branch": 3, "at": "q = (0, 1/5, 0)", "equivalent_wavevectors": 2, "frequency_cm-1": 33, "speed_km_per_s": 5.4, "lifetime_ps": 42, "percent_of_heat": 2.4}], "heat_capacity_weighted_anharmonic_linewidth_percent_of_frequency": 3.7, "cubic_forces_at_classical_thermal_displacements_percent_of_harmonic": 16, "four_phonon_percent_of_heat_carrying_phonons_scattering": 8, "tunnelling_percent_of_conductivity": null}, "structure": {"cell": {"a": 6.405, "b": 11.094, "c": 6.397, "beta": 109.5}, "sites": [["Ba", "2a", 0, 0, 0], ["Sr", "2d", 0, 0.5, 0.5], ["Sr", "4g", 0, 0.3335, 0], ["Sr", "4h", 0, 0.1682, 0.5], ["O", "4i", 0.2595, 0, 0.7438], ["O", "8j", 0.2426, 0.3275, 0.7458]], "relaxed_in": "r²SCAN", "starting_structure": "a calculated one from the Alexandria database"}, "ground_state": {"method": "r²SCAN", "program": "dft", "energy_above_hull_meV_per_atom": 16, "magnetic_order": "none"}, "notes_on_the_results": {"notes": ["The direction of the lowest principal value lies along b.", "The conductivity would be 9% higher without four-phonon scattering, and unchanged in the relaxation-time approximation.", "Our own correction for the longest sound waves, which phono3py's mesh samples poorly, gives 15% of the conductivity.", "Tunnelling isn't calculated again for the mean values without four-phonon scattering, with one isotope of each element and in grains, but is held at 0.42 W/(m K).", "By the fitted force constants, the lowest optical mode at Γ is 91 cm⁻¹, with 50% of its kinetic energy on Sr (36% on Sr3 and 12% on Sr2) and 48% on Ba; and the lowest mode of the waves that double the cell, at q = (0, 0, 1/2), is 69 cm⁻¹, moving the atoms mostly along b, with 53% of its kinetic energy on Ba and 44% on Sr (44% on Sr2).", "A separate calculation of its harmonic spectrum, by frozen waves, found no imaginary mode at its own wavevectors."]}, "run_times": {"this_property": ["Drawing of randomly displaced supercells: 1 s on 4 vCPUs (AMD EPYC).", "r²SCAN single point, 64 runs: from 6 s (60 atoms, 4 k-points) to 18 s (60 atoms, 2×2×2 k-mesh) on 16 vCPUs (AMD EPYC), summing to 11 min.", "r²SCAN single point, 58 runs: from 9 s (48 atoms, 2 k-points) to 29 s (36 atoms, 12 k-points) on 4 vCPUs (AMD EPYC), summing to 18 min.", "r²SCAN DFPT permittivity and Born charges with their ground state (12 atoms, 36 k-points, further k-points of its own for the field's response): 15 s on 16 vCPUs (AMD EPYC).", "phono3py and FourPhonon, phonon Boltzmann transport with three-phonon scattering and randomly sampled four-phonon processes, after a fit of force constants to given forces (12 atoms, 810 three-phonon q-points): 5.7 min on 16 vCPUs (Intel Xeon).", "Together these used 5.7 vCPU-hours."]}}